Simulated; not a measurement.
{"formula": "CaSiP2", "space_group": "P4_12_12", "property": "band gap", "method": {"name": "HSE06, without phonons or spin–orbit coupling, but for the values that name the coupling", "program": "dft", "known_error": "In our tests on 150 semiconductors to which it gave 1 to 4 eV, HSE06 missed the measured gap by 0.3 eV on average, and was up to about 1 eV too narrow in ionic ones."}, "values": {"band_gap_eV": 1.72, "gap_type": "direct", "valence_top_at": "Γ", "conduction_bottom_at": "Γ", "least_direct_gap_eV": 1.72, "band_gap_with_spin_orbit_eV": 1.72}, "structure": {"cell": {"a": 7.185, "c": 26.24}, "sites": [["Ca", "8b", 0.1229, 0.1544, 0.0689], ["Ca", "8b", 0.1286, 0.3444, 0.6858], ["Si", "8b", 0.1148, 0.627, 0.7943], ["Si", "8b", 0.1157, 0.124, 0.8], ["P", "4a", 0.3653, 0.3653, 0], ["P", "4a", 0.8831, 0.8831, 0], ["P", "8b", 0.0668, 0.8688, 0.8482], ["P", "8b", 0.072, 0.3821, 0.8474], ["P", "8b", 0.1132, 0.6324, 0.4917]], "relaxed_in": "r²SCAN", "starting_structure": "a calculated one from the Materials Project"}, "ground_state": {"method": "r²SCAN", "program": "dft", "energy_above_hull_meV_per_atom": 14, "band_gap_eV": 1.28, "magnetic_order": "none"}, "notes_on_the_results": {"notes": ["Spin–orbit coupling doesn't change the gap in r²SCAN on this structure, and so is taken not to change HSE06's.", "The remaining notes are on the crystal's structure and ground state.", "An estimate puts this formula's other structure higher. It rests on a stored DFT result in the DFT code's r²SCAN+rVV10, shifted by a fit to the scale of the DFT code's r²SCAN. Only the shift depends on a structure that a learned potential relaxed."]}, "run_times": {"this_property": ["HSE06 single point with band energies (64 atoms, 9 k-points, bands at 6 k-points): 3.2 min on 32 vCPUs (AMD EPYC).", "r²SCAN+SOC single point with band energies (64 atoms, 16 k-points, with a search for the band edges over many further k-points): 11 min on 16 vCPUs (AMD EPYC).", "Together these used 4.6 vCPU-hours.", "Of these, the runs added for a study of the band edges with spin–orbit coupling (methods run: r²SCAN+SOC) used 2.9 vCPU-hours.", "A calculation may also rest on runs that weren't added for it."]}}